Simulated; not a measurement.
{"formula": "MnFePd4", "space_group": "Cmmm", "property": "Bader charges", "method": {"name": "r²SCAN, with Bader's analysis of the density", "program": "our DFT code", "known_error": "In our tests on over 100 crystals, our DFT code's and VASP's mean charges of an element differed by 0.01 e in the median, and by about 0.3 e at most, in perchlorates, where our DFT code's match a calculation with all the electrons."}, "notes": ["A Bader charge is not an oxidation state: in a salt it's usually smaller, and in an alloy it also counts how the atoms share the space.", "Our own script averages the atoms' charges, and gives any maximum of the density on a bond between two like atoms of a non-metal or metalloid to those atoms.", "Electrons between the atoms, as in an electride, count as an atom's unless the density has a maximum there.", "The remaining notes are on the crystal's structure and ground state.", "r²SCAN puts the magnetic metals Cr, Fe and Co too low in energy beside many of their compounds, so one that has been made can seem unstable, most of all where that element is among its competing phases.", "r²SCAN can give a metal moments that are too large, or that the real one lacks, and can choose the wrong order."], "caution": "The crystal's structure or ground state is in some doubt; see the notes after the results.", "values": {"mean_charges_e": {"Mn": 0.89, "Fe": 0.71, "Pd": -0.4}, "mean_basin_volumes_Å3": {"Mn": 10.4, "Fe": 10.8, "Pd": 16.4}}, "structure": {"cell": {"a": 4.01, "b": 10.857, "c": 3.998}, "sites": [["Mn", "2a", 0, 0, 0], ["Fe", "2c", 0.5, 0, 0.5], ["Pd", "4i", 0, 0.343, 0], ["Pd", "4j", 0, 0.1575, 0.5]], "relaxed_in": "r²SCAN", "starting_structure": "a calculated one from the Alexandria database"}, "ground_state": {"method": "r²SCAN", "program": "our DFT code", "energy_above_hull_meV_per_atom": 39, "magnetic_order": "antiferromagnetic", "kind_of_order_is_decided_in_this_method": false}, "notes_on_the_results": {"notes": ["The remaining notes are on the crystal's structure and ground state.", "The crystal's relaxation moved far from the starting structure.", "The magnetic order is undecided, since the lowest states are too close to rank with confidence."]}, "run_times": {"this_property": ["Our DFT code, r²SCAN single point with Bader charges (12 atoms, 486 k-points, spin-polarised): 33 s on 16 vCPUs (AMD EPYC)."]}}